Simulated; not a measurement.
{"formula": "Na2PbO2", "space_group": "Pbcn", "property": "band gap", "method": {"name": "HSE06, without phonons or spin–orbit coupling, but for the values that name the coupling", "program": "dft", "known_error": "In our tests on 150 semiconductors to which it gave 1 to 4 eV, HSE06 missed the measured gap by 0.3 eV on average, and was up to about 1 eV too narrow in ionic ones."}, "notes": ["HSE06's band edges were sought on its k-mesh, at points where the ground state's bands lie at or near their edges, and where its own levels pointed to a narrower gap. So a place that symmetry doesn't fix is usually taken from those bands, and is only rough.", "The change that spin–orbit coupling makes to the gap is from HSE06 made self-consistent with it.", "Coordinates of k are in the reciprocal axes of the conventional cell."], "caution": "The crystal's structure or ground state is in some doubt; see the notes after the results.", "structure": {"cell": {"a": 16.845, "b": 6.886, "c": 5.947}, "sites": [["Na", "4c", 0, 0.1217, 0.25], ["Na", "4c", 0, 0.6275, 0.25], ["Na", "8d", 0.1351, 0.3724, 0.083], ["Pb", "8d", 0.1622, 0.1359, 0.5673], ["O", "8d", 0.0857, 0.3535, 0.4358], ["O", "8d", 0.0965, 0.1021, 0.8898]], "relaxed_in": "r²SCAN", "starting_structure": "a calculated one from the Materials Project"}, "values": {"band_gap_eV": 3.35, "gap_type": "indirect", "valence_top_at": "near k = (0, 0.33, 0)", "conduction_bottom_at": "zone-boundary point k = (0, 0, 0.5)", "least_direct_gap_eV": 3.39, "least_direct_gap_at": "Γ", "band_gap_with_spin_orbit_eV": 3.34, "least_direct_gap_with_spin_orbit_eV": 3.39}, "ground_state": {"method": "r²SCAN", "program": "dft", "energy_above_hull_meV_per_atom": 0, "band_gap_eV": 2.83, "band_gap_with_spin_orbit_eV": 2.82, "magnetic_order": "none"}, "notes_on_the_results": {"notes": ["The remaining notes are on the crystal's structure and ground state.", "Learned potentials relaxed some other structures of this formula and put them higher, and DFT didn't calculate them, so one may still be lower."]}, "run_times": {"this_property": ["HSE06 single point with band energies (40 atoms, 18 k-points, bands at 9 k-points): 53 s on 32 vCPUs (AMD EPYC).", "HSE06 single point with band energies (40 atoms, 9 k-points, bands at 2 k-points): 29 s on 16 vCPUs (AMD EPYC).", "HSE06+SOC single point with band energies (40 atoms, 9 k-points, bands at 2 k-points): 2.3 min on 32 vCPUs (AMD EPYC).", "Together these used 1.8 vCPU-hours."]}}